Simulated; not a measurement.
{"series": "on hydroxylated monoclinic HfO₂(001), with 7.6 bridging OH per nm²: first MCl₃ binds at O–H and loses Cl as HCl; and in this step the grafted group loses Cl as HCl to another O–H", "what_changes": "the central atom M", "about": "These values are gathered from the members' own records, and the series may have further members that aren't given here. A pair of members is compared in the methods that have both. The methods disagree on it if two put it in opposite orders, each by more than any stated margin, and it's otherwise too close to tell if one is within that margin. Signs are counted likewise. A percentage is null where the mean size is within the margin. Agreement between methods doesn't show that they're right.", "quantities": [{"quantity": "the largest rise on the whole way from the reactants to the products, any desorption included, in eV", "methods_and_checks": ["Plane-wave PAW DFT on slabs in VASP 6.6.1, with no zero-point terms. A learned potential proposed the structures, r²SCAN+rVV10 converged them, and any other method is a single point on those. This sort of step missed our check against measurements. Against 4 measured apparent activation energies, of silanes with silica's OH and of water with Al–CH₃, with zero-point terms added, r²SCAN+rVV10 was off by 0.27 eV on average (31% of their mean size), and too low in 2. On the same structures the error was 0.26 eV (30%) in HSE06-D3(BJ), 0.28 eV (33%) in rev-vdW-DF2, 0.48 eV (56%) in RPBE. Of 5 differences over 0.3 eV between those cases, r²SCAN+rVV10 had the right sign in 3, and was off by 0.45 eV (55%) on average. One reference was measured in supercritical CO₂, and one is our slope through two measured rates. No barrier of a metal precursor, or on a nitride, was checked. As a rough test of energies, one molecule's ligand exchanges in r²SCAN+rVV10 released this share of a whole cycle's measured heat, which includes the film's condensation: 72% for Al₂O₃. These checks, and any counts of repeated searches, are from calculations in our DFT code, another code. On our DFT code's structures for 81 cases, VASP's barriers and energies differed from that code's by a mean 0.016 eV in r²SCAN+rVV10 (1.4% of their mean size), by 0.009 eV or less in HSE06-D3(BJ) and RPBE (under 1%), and by 0.031 eV in rev-vdW-DF2 (3%). In the 38 quickest of 64 cases that were repeated whole, r²SCAN+rVV10's values differed by a median 0.013 eV (1%). But three of those searches ended with another path or site, and had values up to fourfold, or 1.5 eV, apart. RPBE has no dispersion term, so can put a state that dispersion binds, as it does a large adsorbed molecule, far too high. The methods' agreement is therefore also counted without it."], "agreement": {"margin": 0.03, "all methods but RPBE": {"on_each_pair's_order": {"agree": 0, "disagree": 0, "too_close_to_tell": 1}}, "all methods": {"on_each_pair's_order": {"agree": 0, "disagree": 0, "too_close_to_tell": 1}}, "HSE06-D3(BJ) against r²SCAN+rVV10": {"on_each_pair's_order": {"agree": 0, "disagree": 0, "too_close_to_tell": 1}, "mean_difference": -0.015, "mean_absolute_difference_as_percent_of_the_mean_size": 0.8}, "rev-vdW-DF2 against r²SCAN+rVV10": {"on_each_pair's_order": {"agree": 1, "disagree": 0}, "mean_difference": -0.19, "mean_absolute_difference_as_percent_of_the_mean_size": 10.7}, "RPBE against r²SCAN+rVV10": {"on_each_pair's_order": {"agree": 1, "disagree": 0}, "mean_difference": -0.865, "mean_absolute_difference_as_percent_of_the_mean_size": 48.6}}}, {"quantity": "the reaction energy, in eV"}]}